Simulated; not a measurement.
{"formula": "Fe2Pt3Au", "space_group": "P4/mmm", "property": "electric field gradients and quadrupole couplings", "method": {"name": "r²SCAN", "program": "dft", "known_error": "These runs use the DFT code's usual PAW data, as the ground state did."}, "notes": ["The gradients are for atoms at rest. Vzz is the tensor's principal value of largest size. A coupling is the size of eQVzz/h, for the isotope's tabulated quadrupole moment Q (Stone, IAEA, INDC(NDS)-0833, 2021). A site's number counts its element's sites in the structure's order.", "Spin–orbit coupling is left out, which can move the gradients at and beside Pt and Au. In our tests it moved some heavy elements' by next to nothing, and Bi's in Bi₂Se₃ by over half.", "The gradients are those of the magnetic state, whose order, uneven filling of the orbitals or slight distortion can give a site a gradient or an asymmetry that the structure's symmetry forbids. Where it makes a site's atoms differ, the largest is given. An NQR line leaves out the hyperfine field of that order, which would split it.", "The remaining notes are on the crystal's structure and ground state.", "r²SCAN puts the magnetic metals Cr, Fe and Co too low in energy beside many of their compounds, so one that has been made can seem unstable, most of all where that element is among its competing phases.", "r²SCAN can give a metal moments that are too large, or that the real one lacks, and can choose the wrong order."], "caution": "Some of these results are doubtful; see the notes after them.", "values": {"sites": {"Fe": {"Vzz_1e21_V_per_m2": 1.79, "asymmetry": 0.0}, "Pt1": {"Vzz_1e21_V_per_m2": 6.23, "asymmetry": 0.0}, "Pt2": {"Vzz_1e21_V_per_m2": 8.21, "asymmetry": 0.0}, "Au": {"Vzz_1e21_V_per_m2": 1.91, "asymmetry": 0.0, "Vzz_axis": "along c", "isotope": "197Au", "quadrupole_coupling_size_MHz": 25.3, "highest_NQR_line_MHz": 12.6}}}, "structure": {"cell": {"a": 2.77, "c": 11.553}, "sites": [["Fe", "2g", 0, 0, 0.1595], ["Pt", "1c", 0.5, 0.5, 0], ["Pt", "2h", 0.5, 0.5, 0.3117], ["Au", "1b", 0, 0, 0.5]], "relaxed_in": "r²SCAN", "starting_structure": "a calculated one from the Alexandria database"}, "ground_state": {"method": "r²SCAN", "program": "dft", "energy_above_hull_meV_per_atom": 31, "magnetic_order": "ferromagnetic", "kind_of_order_is_decided_in_this_method": false}, "notes_on_the_results": {"notes": ["At Au, a coarser mesh of k-points changes the gradient by 6%.", "By Löwdin's projections in the DFT code, Au's d orbitals hold 9.72 electrons, and dxy + dx²−y² − (dxz + dyz)/2 − dz² is 0.00, with z along the axis of Vzz. These counts move charge from anions to cations, so they compare only between sites with like neighbours, and to about 0.03 electron. A positive imbalance makes Vzz more positive, but uneven p orbitals, which aren't counted, often outweigh it.", "The gradient at Pt1 and Pt2 is what is left of large parts that cancel.", "The gradient at Au is less sure than the known error says. Those of linear gold(I) were 11 to 38% too small, and those of square-planar gold(III) up to 1.9 mm/s off, most of all where the measured one is near zero.", "At Fe, Pt1 and Pt2, a coarser mesh of k-points may change the gradient by up to a quarter, or by 0.04 × 10²¹ V/m² where it is small.", "We haven't compared a gradient at Pt1 and Pt2 with measurement, so the known error doesn't cover it.", "The remaining notes are on the crystal's structure and ground state.", "The magnetic order is undecided, since the lowest states are too close to rank with confidence."]}, "run_times": {"this_property": ["r²SCAN single point with electric field gradients (6 atoms, 4,410 k-points, spin-polarised): 72 s on 16 vCPUs (Intel Xeon).", "r²SCAN single point with electric field gradients on a coarser k-mesh as a check (6 atoms, 2,048 k-points, spin-polarised): 86 s on 4 vCPUs (Intel Xeon).", "r²SCAN single point (6 atoms, 1,568 k-points, spin-polarised): 93 s on 4 vCPUs (AMD EPYC).", "Together these used 31 vCPU-minutes."]}}